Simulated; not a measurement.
{"formula": "Be2Si2AsP3", "space_group": "C2", "property": "Seebeck coefficient against doping and temperature", "of": {"carriers": "holes"}, "method": {"name": "Boltzmann equation at a constant relaxation time, on HSE06's bands with spin–orbit coupling, as our own script fitted them to its levels and r²SCAN's", "program": "The DFT code and BoltzTraP2 26.3.1"}, "notes": ["BoltzTraP2 interpolated the bands from 616 k-points that symmetry leaves distinct, and misses further points near the edges by about 2 meV.", "Each mass is that of one parabolic band with as many holes and the same conductivity or Seebeck coefficient.", "The values without an axis are for grains of all orientations side by side. In so low a symmetry the axes are the conductivity's principal ones, which are found anew at each doping and temperature.", "While one sign of carrier conducts, the coefficient depends on how the relaxation time changes with energy, and not on its length. The second set of values has scattering in proportion to the density of states, which in doped crystals missed measurements by more, nearly always falling short, and sometimes had the wrong sign.", "Doping only moves the Fermi level in the static crystal's bands, which is crude at 10²¹ per cm³. Phonon drag and polarons are left out, and whether the crystal can be so doped or so heated isn't calculated.", "The remaining notes are on the crystal's structure and ground state.", "The gap in r²SCAN is typically 20 to 30% too narrow, by our tests."], "caution": "Some of these results are doubtful; see the notes after them.", "structure": {"cell": {"a": 11.519, "b": 5.168, "c": 5.174, "beta": 116.53}, "sites": [["Be", "4c", 0.128, 0, 0.8702], ["Si", "4c", 0.1268, 0.4867, 0.3824], ["As", "2a", 0, 0.761, 0], ["P", "2b", 0, 0.2283, 0.5], ["P", "4c", 0.25, 0.2424, 0.2379]], "relaxed_in": "r²SCAN", "starting_structure": "a calculated one from the Open Quantum Materials Database"}, "values": {"net_doping_per_cm3": [1e+18, 1e+19, 1e+20, 1e+21], "seebeck_coefficient_microvolt_per_K": {"300 K": [500, 309, 147, 46], "600 K": [619, 422, 235, 87], "900 K": [682, 484, 290, 122]}, "seebeck_coefficient_with_scattering_by_density_of_states_microvolt_per_K": {"300 K": [394, 211, 86, 29], "600 K": [529, 334, 164, 54], "900 K": [602, 406, 220, 78]}, "seebeck_coefficient_by_axis_microvolt_per_K": {"best conducting": {"300 K": [491, 301, 143, 45], "600 K": [613, 417, 231, 85], "900 K": [677, 479, 286, 120]}, "second": {"300 K": [501, 309, 147, 46], "600 K": [619, 422, 235, 87], "900 K": [681, 484, 290, 122]}, "third": {"300 K": [514, 320, 152, 47], "600 K": [627, 430, 241, 88], "900 K": [687, 489, 295, 123]}}, "conductivity_over_relaxation_time_1e18_per_ohm_m_s": {"300 K": [0.059, 0.58, 5.8, 57], "600 K": [0.057, 0.57, 5.7, 56], "900 K": [0.057, 0.57, 5.6, 55]}, "conductivity_over_relaxation_time_by_axis_1e18_per_ohm_m_s": {"best conducting": {"300 K": [0.071, 0.7, 6.6, 61], "600 K": [0.065, 0.65, 6.4, 60], "900 K": [0.063, 0.63, 6.2, 59]}, "second": {"300 K": [0.059, 0.59, 5.8, 57], "600 K": [0.058, 0.58, 5.7, 56], "900 K": [0.057, 0.57, 5.7, 55]}, "third": {"300 K": [0.046, 0.47, 4.9, 52], "600 K": [0.049, 0.49, 5.0, 51], "900 K": [0.05, 0.5, 5.0, 50]}}, "undoped_seebeck_coefficient_microvolt_per_K": {"900 K": -27}, "undoped_seebeck_coefficient_with_scattering_by_density_of_states_microvolt_per_K": {"900 K": -528}, "undoped_seebeck_coefficient_by_axis_microvolt_per_K": {"best conducting": {"900 K": -90}, "second": {"900 K": 25}, "third": {"900 K": -2}}, "undoped_conductivity_over_relaxation_time_1e18_per_ohm_m_s": {"900 K": 0.00028}, "undoped_conductivity_over_relaxation_time_by_axis_1e18_per_ohm_m_s": {"best conducting": {"900 K": 0.00032}, "second": {"900 K": 0.00027}, "third": {"900 K": 0.00025}}, "undoped_carriers_of_each_sign_per_cm3": {"900 K": 2400000000000000.0}, "fermi_level_below_the_valence_band_top_eV": {"300 K": [-0.07, -0.01, 0.08, 0.28], "600 K": [-0.22, -0.1, 0.04, 0.27], "900 K": [-0.39, -0.21, -0.02, 0.25]}, "conductivity_mass_in_electron_masses": {"300 K": [0.48, 0.48, 0.49, 0.5], "600 K": [0.49, 0.49, 0.49, 0.5], "900 K": [0.5, 0.5, 0.5, 0.51]}, "seebeck_mass_in_electron_masses": {"300 K": [1.1, 1.1, 1.3, 1.5], "600 K": [1.3, 1.3, 1.4, 1.5], "900 K": [1.4, 1.4, 1.5, 1.5]}, "highest_power_factor_over_relaxation_time_1e10_W_per_m_K2_s": {"300 K": 14, "600 K": 45, "900 K": 81}, "doping_at_that_power_factor_per_cm3": {"300 K": 4e+20, "600 K": 6e+20, "900 K": 9e+20}, "seebeck_coefficient_at_that_power_factor_microvolt_per_K": {"300 K": 81, "600 K": 118, "900 K": 131}, "with_a_coefficient_of_at_least_100_microvolt_per_K": {"highest_power_factor_over_relaxation_time_1e10_W_per_m_K2_s": {"300 K": 14}, "doping_at_that_power_factor_per_cm3": {"300 K": 2e+20}, "seebeck_coefficient_at_that_power_factor_microvolt_per_K": {"300 K": 100}}, "gap_of_these_bands_eV": 1.63}, "ground_state": {"method": "r²SCAN", "program": "dft", "energy_above_hull_meV_per_atom": 4, "magnetic_order": "none"}, "notes_on_the_results": {"notes": ["The bands are r²SCAN's, corrected by a fit to HSE06's own levels at 66 k-points. Near the edges the fit misses a point that is left out of it by about 2 meV, on average.", "The bands have a gap of 1.63 eV, against a gap of 1.25 eV in r²SCAN with spin–orbit coupling.", "Within 0.3 eV of their top, the valence bands have maxima at Γ (one valley), at Γ (one valley, 0.02 eV lower) and at Γ (one valley, 0.14 eV lower).", "The undoped values hang on the gap, and the coefficient above all on the assumption that electrons and holes have the same relaxation time. At 900 K they hold only for a perfect crystal, since a real one's defects can outnumber so few carriers. At 900 K the coefficient can be tens of μV/K off, since the sums count no state over 18 kT from the Fermi level. At 300 and 600 K the gap is too wide for the sums to give them.", "The highest power factor is sought among the dopings of 10¹⁷ to 10²¹ per cm³ that give the coefficient the carriers' own sign, and leave the Fermi level within 0.5 eV of the gap. At 300 K its coefficient is under 100 μV/K in size, so the carriers' own conduction of heat would leave a poor thermoelectric."], "on_the_method": {"known_error": "In our only tests with gaps over 1 eV in r²SCAN, on three oxides and TiCoSb, whose gaps reach 2.2 eV, it fell short of all 14 measured coefficients, typically by a third."}}, "run_times": {"this_property": ["r²SCAN+SOC single point with band energies, 8 runs (8 atoms, 75 k-points): from 7 s (bands at 5 k-points) to 38 s (bands at 140 k-points) on 16 vCPUs, summing to 2.8 min.", "Gaussian-process model of a hybrid's correction to the bands, 3 runs: 2 to 4 s each on 4 vCPUs (AMD EPYC), summing to 9 s.", "HSE06+SOC single point with band energies, 2 runs (8 atoms, 48 k-points, light settings): 1.9 min (bands at 20 k-points) and 3.9 min (bands at 28 k-points) on 16 vCPUs.", "BoltzTraP2, band interpolation and Boltzmann transport (8 atoms, 14 bands, 616 irreducible k-points): 47 s on 4 vCPUs (AMD EPYC).", "BoltzTraP2, band interpolation and search for valleys (8 atoms, 14 bands, 616 irreducible k-points): 35 s on 4 vCPUs (AMD EPYC).", "Together these used 2.4 vCPU-hours."]}}